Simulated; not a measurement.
{"title": "Selective deposition: RuO₄ [ruthenium tetroxide] on a layer of the inhibitor IMe [1,3-dimethylimidazol-2-ylidene] on bare Ru(0001)", "layer": {"each_molecule_binds_by": "IMe → C₅H₇N₂* + ½ H₂", "molecules_in_the_full_cell": 6, "molecules_per_nm2": 3.8, "note": "The layer is taken as given here, whether or not it would form and last at a process's temperature."}, "notation": "A star marks what is bound to the surface, and an inhibitor's group is written as its formula in square brackets.", "series": [{"series": "Selective deposition: RuO₄ [ruthenium tetroxide] on a layer of IMe [1,3-dimethylimidazol-2-ylidene] on each surface", "what_changes": "the surface"}, {"series": "Selective deposition: each precursor on a layer of IMe [1,3-dimethylimidazol-2-ylidene] on bare Ru(0001)", "what_changes": "the precursor"}, {"series": "Selective deposition: RuO₄ [ruthenium tetroxide] on a layer of each inhibitor on bare Ru(0001)", "what_changes": "the inhibitor"}], "method": {"slab": "The slab was cut from the bulk crystal, with 4 atomic layers. The lowest 2 are held at the bulk's places. Its pattern was then repeated in a wider cell. Learned potentials proposed the layer's packing. For this record DFT relaxed all but the 50 held atoms of the slab's 184 (Ru₁₀₀C₃₀H₄₂N₁₂), in a periodic cell of 13.49 by 13.49 Å at 120° (1.57 nm²) that is 27.5 Å high. Those atoms and that height are the full layer's.", "dft": "Plane-wave PAW DFT, with a cutoff of 540 eV (around which the plane waves fade out), a 2×2 mesh of k-points shifted from Γ by 0.5 and 0.5 of a step, Gaussian smearing of 0.2 eV and a dipole correction. Each gas is one molecule in a box, at the same cutoff. Structures were converged on r²SCAN+rVV10's own forces, to 0.05 eV/Å, or at worst 0.1, unless a doubt says otherwise, by our optimiser, in which a learned potential only chooses the next point. Each energy is then a single point with a search for lower electronic states, magnetic ones included. The values in optB88-vdW and rev-vdW-DF2 are such single points on r²SCAN+rVV10's structures, and not those methods' own minima or saddles.", "search": "The structures were proposed by the potential PET-MAD (PET-MAD-S 1.6, learned from r²SCAN without spin), with D3(BJ) added. For binding, the whole precursor was dropped on the layer from up to 30 starts, and the lowest were briefly annealed with the layer. A reaction's own start counts as bound too, unless the potential's way in to it has a hump that would hinder it. A lower start behind such a hump is noted, or listed as a reaction if it binds by over 1.8 eV. Each search's energies count from the lowest, in DFT, of a few forms of the layer alone, among them any lower one that it had itself made. These reactions were searched, unless a note says otherwise: the sort that is fastest on the clean face and up to two others, at the roomiest places that the layer leaves, and the likeliest of a few sorts of attack on the inhibitor. For each, the precursor was lowered into the layer from up to 30 starts, held with its bonds half made, and annealed. The lowest structures were climbed to saddles, or scanned along those bonds. Where the top was low, the precursor was also drawn back out by stages, to look for a higher point on its way in. DFT then converged the best path's top and its products, but didn't follow the path between them. A saddle has a negative curvature in DFT along the reacting bonds, and may have soft unstable motions besides. Where none was reached, the top is a structure that springs held, without the springs' energy, which can lie above or below the true saddle. Where the way in has a top too, the values are for the one whose free energy at 500 K is estimated to be higher, and each rate takes whichever is higher by its own method and temperature. A second learned potential also annealed some of the best structures, and its structure is used where DFT found that clearly lower. A lower pose or path, or another reaction altogether, may exist.", "warnings": "The optimiser's points go through the program's interface for dynamics, which can warn of a trajectory's energy whenever the search jumps to an unrelated structure. A real change of electronic state at a given structure shows against its single point, and is then listed as a doubt.", "states": "All of these are r²SCAN+rVV10's, unless a key names another method. An atom's number is its place in the cell, and a bonded neighbour is any atom within about 1.3 times the sum of the covalent radii, which at a saddle can be a mere contact. Energies count from the surface before the step, with any arriving gas far away. Atoms' moments are Hirshfeld's. The dipole is the whole cell's, and is positive where its positive end is on top. The room above a site is the mean distance to the inhibitors' nearest heavy atom from points 1.5, 3 and 4.5 Å above it, each counted up to 6 Å. Positions are those of the precursor and the atoms that hold it, with the vacuum along +z.", "rates": "Rates are by transition-state theory, from each named method's energies on r²SCAN+rVV10's structures, with a value for each temperature. The spread is the range of the methods' logarithms. rev-vdW-DF2 and optB88-vdW are close kin, so their agreement shows little. Gases are ideal, with their translation, rigid rotation, symmetry number and spin. Vibrations from the clean face are r²SCAN+rVV10's harmonic ones for the same sort of state without the inhibitor, so they leave out any entropy that crowding takes. Estimated vibrations come from a rule of ours, which turns a gas's rigid motions into soft vibrations and is fitted to calculated ones, so their prefactors are only typical ones. On 919 calculated states, most of them outside that fit, it misses the free energy's thermal part by 12% on average (about 13-fold in a rate at 280 °C), and by far more with bulky ligands, so it's shifted to match a like calculated state where there is one. Every site is taken to cover 0.2 nm², to match the calculated one, to ignore its neighbours and to trap each molecule that strikes it while it's empty. Desorption follows from that by detailed balance. “At once” marks a constant over kT/h, about 10¹³ s⁻¹, where this theory fails and no spread is given. A reaction's rate is how fast an unreacted site is converted for good, if that were its only reaction. A product can fall back until its by-product leaves, or until a further step uses it up, which is assumed to take a second. Only the time that a site spends unreacted is counted, so a rate can exceed that step's. A reaction with no barrier, whose product lies below the bound molecule, is taken straight from the gas, with no wait as that molecule, so its rate is an upper limit. The rate includes the wait for a molecule, so it can't exceed the collisions, and methods that all reach that limit may still differ on the barrier. Tunnelling, other conformers and a weakly bound molecule's free gliding are left out, so the spread isn't the whole error. These are single steps on an ideal face, and not rates of growth."}, "known_errors": ["This method's transition states missed our check against measurements: r²SCAN+rVV10 put 18 of 19, mostly of small molecules on silicon and metals, lower against the gas than experiments do, and was off by 0.38 eV on average (76% of their mean size, or 3.7 decades in a rate at 250 °C), and rev-vdW-DF2 by 0.30 eV (59%). A second check judged r²SCAN+rVV10's mean errors by pass marks that we fixed beforehand. Its measurements are mostly of small molecules, and its desorptions mostly of weakly bound ones, near 200 K. The 55 free-energy barriers to desorption from metals were 22% off, mostly too high, which passes, but is no better than guessing one value for all (rev-vdW-DF2 was 30% off, mostly too low, and misses). Without Au and Ag r²SCAN+rVV10's error is 32%, which would miss. The 31 on bare oxides and graphite were 18% off, which passes (rev-vdW-DF2 was 29% off, and misses). The 20 prefactors of desorption were 1.5 decades off, mostly too high, which only just passes, but is no better than guessing one value for all. The 16 free-energy barriers to a first reaction on metals were 26% off, mostly too low, which misses (rev-vdW-DF2 was 26% off, mostly too low, and misses). The 14 free-energy barriers to a layer's decomposition on metals were 51% off, mostly too high, which misses, and is no better than guessing one value for all (rev-vdW-DF2 was 50% off, and misses). The worst was four times too high, in a perfect layer that left its fragments no free site, and 3 more layers gave no value. The 10 chances that a precursor reacts at a collision were 4.2 decades off, too high in 8, which misses, and is no better than guessing one value for all (rev-vdW-DF2 was 4.0 decades off, too high in 8, and misses). About half of those references are our estimates from the dose that saturates a face, whereas the calculation is for its best site. The 12 chances that H₂ or CH₄ reacts at a collision with a metal were 1.6 decades off, too high in 12, which passes (rev-vdW-DF2 was 1.0 decades off, too high in 10, and passes). The 43 full layers' densities were 27% off, which misses. On metals the outcome was right for 42 of 43 molecules that react on heating, and 18 of 27 that leave whole, which misses. Another 5 of its slowest cases hadn't ended. No rate was checked for a precursor of Mo, Ru or Hf, on a native oxide, or for any precursor on a layer.", "The layer is one packing in a small periodic cell, on an ideal slab, and a missing molecule repeats in every cell. A real layer has a range of gaps, and boundaries and dirt, and can spread aside to make room. A co-reactant can also change it, as by hydrolysing a silane's remaining ligands. So these numbers don't say whether a real film grows. No barrier in a layer has been checked against a measurement.", "Forty cases on layers were searched again, from another seed and with twice the effort. In r²SCAN+rVV10, 76 bound states moved by 0.06 eV on average (5% of the binding), and three were lower by 0.2 to 0.9 eV. 126 reactions' tops moved by 0.15 eV (13% of their mean distance from the gas's level): 12 were lower by 0.2 to 1.3 eV, and 14 higher by 0.2 to 1.0. So the fastest rate at 250 °C moved over a hundredfold on 17 of 75 faces. Both searches share their potentials and their rules for sites, and can miss the same path.", "Outside the rates, energies are electronic ones, extrapolated to no smearing, with no zero-point, thermal or entropy terms and no spin–orbit coupling. They hold for this slab and coverage, and the slab's size wasn't varied for this case.", "These are calculated steps on ideal slabs, and no forecast of whether or where a film grows, even where the methods agree. A rule that we built on such steps called 22 of 50 published cases of selective deposition rightly (44%), where always saying “no selectivity” gets 25."], "on_the_full_layer": {"the_layer_alone": {"room_above_the_roomiest_site_Å": 2.3, "work_function_eV": 1.95, "dipole_e_Å": 2.77}, "binding": {"doubts": ["Some of these results are doubtful; see the notes after them."], "value": {"quantity": "adsorption energy of the whole precursor, which is negative where it binds", "eV": {"r²SCAN+rVV10": -2.19, "optB88-vdW": -2.1, "rev-vdW-DF2": -1.89}, "agreement": "The slab's 3 methods with dispersion agree on the sign, and span 0.30 eV, or 14% of r²SCAN+rVV10's value."}, "held_by": "the charge that it has traded with the surface, with no bond or hydrogen bond, going by distances", "shortest_distances_Å": {"its O to an inhibitor's H": 2.08}, "height_of_its_Ru_above_the_undisturbed_layer's_highest_heavy_atom_Å": 1.7, "bader_charge_of_the_bound_molecule_e": -0.98, "notes_on_the_results": {"doubts": ["The bound precursor is partly or wholly an ion, with no bond to the face or the layer. Such ions repel, so this binding holds only for about one to a cell, and doesn't show that they would fill the sites. No hybrid checked that transfer of charge, which semilocal functionals tend to overstate."]}}, "reactions": [{"sort": "scission of its Ru–O bond", "equation": "RuO₄ → RuO₃* + O*"}], "not_searched": ["No further reaction was searched, since in the learned potential the precursor reacts freely with the face itself."], "rates": {"celsius": [150, 250, 350], "gas_pressure_Pa": 10, "log10_collisions_with_a_site_per_second": [4.3, 4.3, 4.2], "the_whole_molecule": {"vibrations": "estimated", "entropy_of_adsorption_J_per_mol_K_at_250_C_and_1_bar": -141, "desorption": {"log10_prefactor_per_second_at_250_C": 15.4, "arrhenius_activation_energy_eV_at_250_C": {"r²SCAN+rVV10": 2.08, "rev-vdW-DF2": 1.78, "optB88-vdW": 1.98}, "log10_rate_constant_per_second": {"r²SCAN+rVV10": [-9.4, -4.6, -1.4], "rev-vdW-DF2": [-5.8, -1.7, 1.0], "optB88-vdW": [-8.2, -3.7, -0.7], "spread": [3.6, 2.9, 2.4]}}, "log10_share_of_sites_taken_if_it_did_not_react": {"r²SCAN+rVV10": [0.0, 0.0, 0.0], "rev-vdW-DF2": [0.0, 0.0, 0.0], "optB88-vdW": [0.0, 0.0, 0.0], "spread": [0.0, 0.0, 0.0]}}, "reactions": [{"equation": "RuO₄ → RuO₃* + O*"}]}}, "on_the_layer_with_one_molecule_missing": {"the_layer_alone": {"room_above_the_roomiest_site_Å": 2.7, "work_function_eV": 2.21, "dipole_e_Å": 2.56}, "binding": {"value": {"quantity": "adsorption energy of the whole precursor, which is negative where it binds", "eV": {"r²SCAN+rVV10": -4.93, "optB88-vdW": -4.33, "rev-vdW-DF2": -4.18}, "agreement": "The slab's 3 methods with dispersion agree on the sign, and span 0.75 eV, or 15% of r²SCAN+rVV10's value."}, "held_by": "bonding of its O to the face's Ru and bonding of its Ru to the face's Ru", "shortest_distances_Å": {"its O to the face's Ru": 1.91}, "height_of_its_Ru_above_the_undisturbed_layer's_highest_heavy_atom_Å": -1.7, "bader_charge_of_the_bound_molecule_e": -2.06}, "reactions": [{"sort": "scission of its Ru–O bond", "equation": "RuO₄ → RuO₃* + O*, where the product has changes beyond this equation (1 more O parted from the Ru)"}, {"sort": "the reaction of a pose as DFT relaxed it", "equation": "RuO₄ → its products* (Ru–O parted)", "outcome": "A pose that the learned potential had reached from the gas, with springs keeping the precursor whole, reacted as DFT relaxed it. No barrier before that pose was searched for.", "values": [{"quantity": "reaction energy with all the products on the surface, from the layer and the gas apart", "eV": {"r²SCAN+rVV10": -5.83, "optB88-vdW": -5.18, "rev-vdW-DF2": -5.11}, "agreement": "The slab's 3 methods with dispersion agree on the sign, and span 0.72 eV, or 12% of r²SCAN+rVV10's value."}], "states": [{"state": "the products on the surface", "energy_eV": -5.83, "height_of_its_Ru_above_the_undisturbed_layer's_highest_heavy_atom_Å": -2.2, "bonded_neighbours_Å": {"Ru171": "O173 1.70, O174 1.78, Ru90 2.53, Ru86 2.54, Ru81 2.84"}, "bader_charges_e": {"Ru171": 1.12}, "work_function_eV": 2.63, "dipole_e_Å": 2.19}], "positions_Å": {"the products on the surface": "Ru81 10.82 3.05 12.36; Ru82 8.05 3.16 12.30; Ru86 9.39 5.40 12.46; Ru87 6.79 5.41 12.30; Ru90 12.11 5.50 12.45; Ru94 13.46 7.74 12.26; Ru95 10.85 7.78 12.31; Ru171 10.79 4.90 14.52; O172 8.01 4.66 13.73; O173 10.79 5.94 15.86; O174 10.57 3.15 14.34; O175 12.23 7.14 13.72"}}], "not_searched": ["No further reaction was searched, since in the learned potential the precursor reacts freely with the face itself."], "note_on_the_rates": "The bound precursor hardly leaves at these temperatures, so its metal is taken up however slowly it then reacts.", "rates": {"celsius": [150, 250, 350], "gas_pressure_Pa": 10, "log10_collisions_with_a_site_per_second": [4.3, 4.3, 4.2], "the_whole_molecule": {"vibrations": "estimated", "entropy_of_adsorption_J_per_mol_K_at_250_C_and_1_bar": -185, "desorption": {"log10_prefactor_per_second_at_250_C": 17.7, "arrhenius_activation_energy_eV_at_250_C": {"r²SCAN+rVV10": 4.91, "rev-vdW-DF2": 4.17, "optB88-vdW": 4.31}, "log10_rate_constant_per_second": {"r²SCAN+rVV10": [-40.8, -29.6, -22.0], "rev-vdW-DF2": [-31.9, -22.4, -16.0], "optB88-vdW": [-33.6, -23.8, -17.1], "spread": [8.9, 7.2, 6.0]}}, "log10_share_of_sites_taken_if_it_did_not_react": {"r²SCAN+rVV10": [0.0, 0.0, 0.0], "rev-vdW-DF2": [0.0, 0.0, 0.0], "optB88-vdW": [0.0, 0.0, 0.0], "spread": [0.0, 0.0, 0.0]}}, "reactions": [{"equation": "RuO₄ → RuO₃* + O*, where the product has changes beyond this equation (1 more O parted from the Ru)"}, {"equation": "RuO₄ → its products* (Ru–O parted)", "note": "No barrier was found on the path to its product, so its rate is an upper limit.", "vibrations": "estimated", "log10_chance_that_a_colliding_molecule_reacts_before_it_leaves": {"r²SCAN+rVV10": [0.0, 0.0, 0.0], "rev-vdW-DF2": [0.0, 0.0, 0.0], "optB88-vdW": [0.0, 0.0, 0.0], "spread": [0.0, 0.0, 0.0]}, "log10_rate_per_site_per_second_if_it_were_the_only_reaction": {"r²SCAN+rVV10": [4.3, 4.3, 4.2], "rev-vdW-DF2": [4.3, 4.3, 4.2], "optB88-vdW": [4.3, 4.3, 4.2], "spread": [0.0, 0.0, 0.0]}}]}}, "run_times": ["annealing of the layer with the learned potential PET-MAD and D3(BJ), 2 runs (170 to 184 atoms): 493 to 916 s each on 16 vCPUs (AMD EPYC).", "search for the precursor's poses on the layer with the learned potential PET-MAD and D3(BJ), 2 runs (175 to 189 atoms): 1,008 to 1,044 s each on 16 vCPUs (AMD EPYC).", "search for the precursor's reaction in the layer with the learned potential PET-MAD and D3(BJ), 2 runs (175 to 189 atoms): 2,394 to 5,163 s each on 16 vCPUs (AMD EPYC).", "r²SCAN+rVV10 relaxation of a molecule in the DFT code, with the learned potential PET-MAD choosing the steps (5 atoms): 27 s on 8 vCPUs (AMD EPYC).", "r²SCAN+rVV10 single point of a molecule in the DFT code, with a search for lower electronic states (5 atoms): 35 s on 8 vCPUs (AMD EPYC).", "r²SCAN+rVV10 relaxation, with the learned potential PET-MAD choosing the steps, 10 runs (170 to 189 atoms): 93 to 3,599 s each on 16 vCPUs (AMD EPYC, Intel Xeon).", "anneals by molecular dynamics, and relaxations with a learned potential, and not DFT, 5 runs (175 to 189 atoms): 167 to 203 s each on one shared H100.", "r²SCAN+rVV10 single point, with a search for lower electronic states, 10 runs (170 to 189 atoms): 1,487 to 11,441 s each on 16 vCPUs (AMD EPYC, Intel Xeon).", "r²SCAN+rVV10 relaxation, with the learned potential PET-MAD choosing the steps (189 atoms): 2,650 s on 32 vCPUs (Intel Xeon).", "r²SCAN+rVV10 single point, with a search for lower electronic states, 2 runs (189 atoms): 1,006 to 1,232 s each on 32 vCPUs (AMD EPYC).", "r²SCAN+rVV10 search for a saddle in the DFT code, with the learned potential PET-MAD choosing the steps, 3 runs (175 to 189 atoms): 1,829 to 3,253 s each on 16 vCPUs (AMD EPYC, Intel Xeon).", "r²SCAN+rVV10 search for a saddle in the DFT code, with the learned potential PET-MAD choosing the steps (189 atoms): 2,732 s on 32 vCPUs (Intel Xeon).", "r²SCAN+rVV10 held relaxation, with the learned potential PET-MAD choosing the steps (189 atoms): 799 s on 16 vCPUs (AMD EPYC).", "rev-vdW-DF2 single point, with a search for lower electronic states, 5 runs (170 to 189 atoms): 788 to 3,178 s each on 16 vCPUs (AMD EPYC, Intel Xeon).", "optB88-vdW single point, with a search for lower electronic states, 5 runs (170 to 189 atoms): 734 to 2,631 s each on 16 vCPUs (AMD EPYC, Intel Xeon).", "rev-vdW-DF2 single point of a molecule in the DFT code, with a search for lower electronic states (5 atoms): 14 s on 8 vCPUs (AMD EPYC).", "optB88-vdW single point of a molecule in the DFT code, with a search for lower electronic states (5 atoms): 13 s on 8 vCPUs (AMD EPYC).", "rev-vdW-DF2 single point, with a search for lower electronic states, 5 runs (175 to 189 atoms): 316 to 1,149 s each on 32 vCPUs (AMD EPYC, Intel Xeon).", "optB88-vdW single point, with a search for lower electronic states, 5 runs (175 to 189 atoms): 416 to 1,031 s each on 32 vCPUs (AMD EPYC, Intel Xeon)."]}